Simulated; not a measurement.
{"formula": "Zn2Al2S5", "space_group": "P2_1", "property": "band gap", "method": {"name": "HSE06, without phonons or spin–orbit coupling, but for the values that name the coupling", "program": "dft"}, "values": {"band_gap_eV": 4.27, "gap_type": "direct", "valence_top_at": "Γ", "conduction_bottom_at": "Γ", "least_direct_gap_eV": 4.27, "band_gap_with_spin_orbit_eV": 4.27}, "structure": {"cell": {"a": 6.508, "b": 6.148, "c": 9.895, "beta": 109.16}, "sites": [["Zn", "2a", 0.0304, 0, 0.3893], ["Zn", "2a", 0.2388, 0.9863, 0.8077], ["Al", "2a", 0.1614, 0.4996, -0.0001], ["Al", "2a", 0.3712, 0.4972, 0.3968], ["S", "2a", 0.0406, 0.6156, 0.4009], ["S", "2a", 0.1639, 0.1299, 0.0037], ["S", "2a", 0.2433, 0.6119, 0.8091], ["S", "2a", 0.3758, 0.1286, 0.4057], ["S", "2a", 0.4276, 0.6228, 0.1983]], "relaxed_in": "r²SCAN", "starting_structure": "a calculated one from the Materials Project"}, "ground_state": {"method": "r²SCAN", "program": "dft", "energy_above_hull_meV_per_atom": 15, "band_gap_eV": 3.71, "magnetic_order": "none"}, "notes_on_the_results": {"notes": ["Spin–orbit coupling doesn't change the gap in r²SCAN on this structure, and so is taken not to change HSE06's."], "on_the_method": {"known_error": "In our tests on crystals other than halides to which it gave 4 to 6 eV, HSE06 missed 14 measured band gaps by 0.4 eV on average, nearly always too narrow, and 28 edges of absorption by as much, either way."}}, "run_times": {"this_property": ["HSE06 single point with band energies (18 atoms, 12 k-points, bands at 8 k-points): 28 s on 16 vCPUs (AMD EPYC).", "r²SCAN+SOC single point with band energies (18 atoms, 24 k-points, with a search for the band edges over many further k-points): 78 s on 16 vCPUs (AMD EPYC).", "Together these used 28 vCPU-minutes.", "Of these, the runs added for a study of the band edges with spin–orbit coupling (methods run: r²SCAN+SOC) used 21 vCPU-minutes.", "A calculation may also rest on runs that weren't added for it."]}}